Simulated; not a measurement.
{"formula": "LaAgAuSi2", "space_group": "I-4m2", "property": "relaxed structure and formation energy", "method": {"name": "r²SCAN", "program": "our DFT code", "known_error": "On alloys and other crystals with few anions or none in our tests, it missed measured formation enthalpies by 0.05 eV per atom and volumes by 1.5% on average. Its competing phases and elements may have used any of our builds. Put on one zero, their energies agreed within 0.13 meV per atom in nine of ten, but about one magnetic run in fifty ended in another state."}, "notes": ["A learned potential took the relaxation's first steps, and DFT finished it. No distortion of lower symmetry was looked for, except any that an order of spins or orbitals brings, so the crystal may be unstable against one.", "The values with spin–orbit coupling rest on a further run, with no atom moved. All the others leave it out. In our tests on six compounds, our DFT code and VASP differed by 0.01 eV per atom on average in the coupling's effect on the formation energy.", "The hull is built from a list of measured and predicted phases of these elements, in the same method. Most of those were relaxed by a learned potential and then loosely by DFT, which in a few left the potential's cell as it was.", "In our tests the cohesive energies of 22 transition metals missed by 0.4 eV per atom on average, and a compound carries its elements' errors in proportion.", "The states at the Fermi level are averaged over about 0.1 eV.", "The formation energy is relative to double hcp La, fcc Ag, fcc Au and diamond Si.", "Our list of phases has no other structure of this formula, so none was compared."], "structure": {"cell": {"a": 4.332, "c": 10.448}, "sites": [["La", "2a", 0, 0, 0], ["Ag", "2c", 0, 0.5, 0.25], ["Au", "2d", 0, 0.5, 0.75], ["Si", "4e", 0, 0, 0.3874]], "relaxed_in": "r²SCAN", "before_relaxation": {"source": "a calculated one from the Open Quantum Materials Database", "space_group": "I-4m2", "cell": {"a": 4.32, "c": 10.54}, "sites": [["La", "2a", 0, 0, 0], ["Ag", "2c", 0, 0.5, 0.25], ["Au", "2d", 0, 0.5, 0.75], ["Si", "4e", 0, 0, 0.3885]]}}, "values": {"formation_energy_eV_per_atom": -0.606, "energy_above_hull_meV_per_atom": 0, "cohesive_energy_eV_per_atom": 4.52, "band_gap_eV": 0.0, "states_at_fermi_level_per_eV_per_atom": 0.25, "unenhanced_sommerfeld_coefficient_mJ_per_K2_per_mol_of_atoms": 0.6, "density_g_per_cm3": 8.47, "volume_Å3_per_atom": 19.61, "magnetic_order": "none", "formation_energy_with_spin_orbit_eV_per_atom": -0.618, "band_gap_with_spin_orbit_eV": 0.0, "states_at_fermi_level_with_spin_orbit_per_eV_per_atom": 0.25, "dimensions_of_bonding": 3, "is_polar": false, "nearest_neighbours_Å": {"Si–Si": 2.35, "Ag–Si": 2.6, "Au–Si": 2.6, "La–Si": 3.28}, "neighbours": {"La": "8 Si at 3.28 Å, 4 Ag at 3.39 Å and 4 Au at 3.39 Å", "Ag": "4 Si at 2.60 Å, 4 Au at 3.06 Å and 4 La at 3.39 Å", "Au": "4 Si at 2.60 Å, 4 Ag at 3.06 Å and 4 La at 3.39 Å", "Si": "1 Si at 2.35 Å, 2 Ag at 2.60 Å, 2 Au at 2.60 Å and 4 La at 3.28 Å"}, "lowest_mixture_of_other_formulas": [{"formula": "La2AuSi3", "space_group": "Fmmm", "share_of_atoms": 0.4, "formation_energy_eV_per_atom": -0.906, "structure_is_from": "Alexandria"}, {"formula": "LaAu2Si2", "space_group": "I4/mmm", "share_of_atoms": 0.333, "formation_energy_eV_per_atom": -0.693, "structure_is_from": "the Materials Project"}, {"formula": "Ag", "share_of_atoms": 0.2}, {"formula": "Si", "share_of_atoms": 0.067}], "energy_above_that_mixture_meV_per_atom": -13}, "notes_on_the_results": {"notes": ["The relaxed crystal is itself among the listed phases, one from OQMD.", "No lower state came from starting with parallel spins."]}, "run_times": {"relaxation_and_ground_state": ["The learned potential PET-MAD, first guess at the structure, which DFT may not use (5 atoms): 11 s on 4 vCPUs (AMD EPYC).", "Our DFT code, r²SCAN single point, 5 runs (5 atoms): from 8 s (400 k-points, light settings) to 13 s (864 k-points) on 4 vCPUs (AMD EPYC), summing to 53 s.", "Our DFT code, r²SCAN relaxation (5 atoms, 400 k-points, 5 steps): 13 s on 4 vCPUs (AMD EPYC).", "Our DFT code, r²SCAN single point with band energies (5 atoms, 512 k-points, bands at 199 k-points): 19 s on 4 vCPUs (AMD EPYC).", "Our DFT code, r²SCAN single point with density of states (5 atoms, 243 k-points, 1,944-point k-mesh for the density of states): 17 s on 4 vCPUs (AMD EPYC).", "Our DFT code, r²SCAN+SOC single point with density of states (5 atoms, 243 k-points, 1,944-point k-mesh for the density of states): 16 s on 16 vCPUs (AMD EPYC).", "Together these used 12 vCPU-minutes."]}}